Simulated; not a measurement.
{"formula": "MnAs4S7", "space_group": "C2/m", "property": "relaxed structure and formation energy", "method": {"name": "r²SCAN+rVV10", "program": "dft", "known_error": "On layered crystals in our tests, it missed measured formation enthalpies by 0.08 eV per atom and volumes by 1.9% on average. Its competing phases and elements may have used any of our builds. Put on one zero, their energies agreed within 0.13 meV per atom in nine of ten, but about one magnetic run in fifty ended in another state."}, "notes": ["A learned potential took the relaxation's first steps, and DFT finished it. No distortion of lower symmetry was looked for, except any that an order of spins or orbitals brings, so the crystal may be unstable against one.", "The hull is built from a list of measured and predicted phases of these elements, in the same method. Most of those were relaxed by a learned potential and then loosely by DFT, which in a few left the potential's cell as it was.", "In our tests the cohesive energies of 22 transition metals missed by 0.4 eV per atom on average, and a compound carries its elements' errors in proportion.", "A label such as As1 counts that element's sites, in the structure's order.", "Our list of phases has no other structure of this formula, so none was compared.", "Its gap is called direct or indirect in the zone of the magnetic cell, which is twice as large as the crystal's primitive cell and folds its bands.", "Without a U, the gap in r²SCAN+rVV10 of a compound with moments on an open d shell can be several times too narrow.", "r²SCAN+rVV10 can choose the wrong magnetic order, or give one to a crystal that really has none."], "values": {"formation_energy_eV_per_atom": -0.261, "energy_above_hull_meV_per_atom": 66, "cohesive_energy_eV_per_atom": 3.36, "band_gap_eV": 0.66, "gap_is_direct": false, "least_direct_gap_eV": 0.75, "density_g_per_cm3": 3.85, "volume_Å3_per_atom": 20.83, "magnetic_order": "antiferromagnetic", "kind_of_order_is_decided_in_this_method": true, "net_moment_μB_per_formula_unit": 0.0, "dimensions_of_bonding": 2, "is_polar": false, "nearest_neighbours_Å": {"As–S": 2.28, "Mn–S": 2.49}, "neighbours": {"Mn": "6 S (2 at 2.49 and 4 at 2.55 Å) [MnS₆ octahedron, angles 84 to 96°]", "As1": "5 S (1 at 2.31, 2 at 2.57 and 2 at 2.58 Å) [AsS₅ square pyramid]", "As2": "3 S (1 at 2.28 and 2 at 2.42 Å) [AsS₃ trigonal pyramid]", "S1": "4 As at 2.57 Å", "S2": "2 As at 2.42 Å and 1 Mn at 2.49 Å", "S3": "3 As (1 at 2.31 and 2 at 2.58 Å)", "S4": "1 As at 2.28 Å and 2 Mn at 2.55 Å"}, "shortest_distances_of_other_pairs_Å": {"Mn–Mn": 3.62}, "lowest_mixture_of_other_formulas": [{"formula": "As2S3", "space_group": "P2_1/c", "share_of_atoms": 0.833, "formation_energy_eV_per_atom": -0.172, "structure_is_from": "the Materials Project"}, {"formula": "MnS", "space_group": "F-43m", "share_of_atoms": 0.167, "formation_energy_eV_per_atom": -1.103, "structure_is_from": "the Materials Project"}], "energy_above_that_mixture_meV_per_atom": 66}, "structure": {"cell": {"a": 12.317, "b": 3.622, "c": 11.679, "beta": 106.3}, "sites": [["Mn", "2a", 0, 0, 0], ["As", "4i", 0.1268, 0, 0.4483], ["As", "4i", 0.337, 0, 0.1481], ["S", "2d", 0, 0.5, 0.5], ["S", "4i", 0.0285, 0, 0.7968], ["S", "4i", 0.2638, 0, 0.6305], ["S", "4i", 0.348, 0, 0.9562]], "relaxed_in": "r²SCAN+rVV10", "before_relaxation": {"source": "a guess, made by putting other elements into another crystal's structure, and relaxing or resizing it with learned potentials", "space_group": "C2/m", "cell": {"a": 12.214, "b": 3.655, "c": 12.12, "beta": 104.61}, "sites": [["Mn", "2a", 0, 0, 0], ["As", "4i", 0.1281, 0, 0.4509], ["As", "4i", 0.3372, 0, 0.1423], ["S", "2d", 0, 0.5, 0.5], ["S", "4i", 0.0319, 0, 0.8025], ["S", "4i", 0.2578, 0, 0.6229], ["S", "4i", 0.3506, 0, 0.9583]]}}, "notes_on_the_results": {"notes": ["Through its 6 S, Mn shares edges with 2 Mn and 4 As. Through its 5 S, As1 shares edges with 5 As, and corners with 2 As (As–S–As 180°). Through its 3 S, As2 shares edges with 2 Mn, and corners with 2 As (As–S–As 97°).", "The strongest bonds, judged by their lengths, form layers and chains, and the shortest contact between those is As–S at 2.90 Å. That joins two of one kind of part, and not parts of different kinds.", "The formation energy is relative to antiferromagnetic δ-Mn (lower in r²SCAN+rVV10 than its usual form), grey As and orthorhombic S₈.", "The MnS in the mixture lies 13 meV per atom below its usual form, which is in space group Fm-3m (COD 9008675)."]}, "run_times": {"relaxation_and_ground_state": ["The learned potential PET-OMat, first guess at the structure, which DFT may not use (12 atoms): 12 s on 4 vCPUs (Intel Xeon).", "r²SCAN+rVV10 single point (12 atoms, 48 k-points, spin-polarised): 14 s on 4 vCPUs (AMD EPYC).", "r²SCAN+rVV10 relaxation (12 atoms, 80 k-points, spin-polarised, 10 steps): 27 s on 16 vCPUs (AMD EPYC).", "r²SCAN+rVV10 single point, 11 runs (spin-polarised): from 5 s (12 atoms, 80 k-points, light settings) to 29 s (48 atoms, 36 k-points, light settings) on 16 vCPUs (AMD EPYC), summing to 2.2 min.", "r²SCAN+rVV10 relaxation, 4 runs (spin-polarised): from 18 s (12 atoms, 160 k-points, 4 steps) to 35 s (24 atoms, 40 k-points, 10 steps) on 16 vCPUs (AMD EPYC), summing to 1.8 min.", "r²SCAN+rVV10 single point with band energies, 2 runs (24 atoms, 96 k-points, spin-polarised): 35 s (bands at 43 k-points) and 65 s (bands at 115 k-points) on 16 vCPUs (AMD EPYC).", "Together these used 99 vCPU-minutes."]}}